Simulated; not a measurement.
{"formula": "Au2Be", "space_group": "I4/mmm", "property": "Seebeck coefficient against doping and temperature", "of": {"carriers": "holes"}, "method": {"name": "Boltzmann equation at a constant relaxation time, on HSE06's bands with spin–orbit coupling, as our own script fitted them to its levels and r²SCAN's", "program": "The DFT code and BoltzTraP2 26.3.1", "known_error": "In our tests on five undoped semimetals at 300 K, it had the wrong sign in two, and missed the measured coefficients by 8 to 79 μV/K, while it gave another, Fe₂VAl, a false gap of about 1 eV. In later tests with the DFT code on ScAs and WSi₂, whose bands overlap by over 1 eV, it had the right signs, and missed their small coefficients by up to 7 μV/K. Our only test on a doped crystal whose bands overlap by over 0.1 eV in r²SCAN was Cu₃SbSe₄, which is really a semiconductor, and there it missed measured coefficients by up to 370 μV/K."}, "notes": ["Each mass is that of one parabolic band with as many holes and the same conductivity or Seebeck coefficient. Those are of the holes alone, and count the undoped crystal's own among them. The Seebeck mass is null where no such band was found.", "The values without an axis are for grains of all orientations side by side.", "While one sign of carrier conducts, the coefficient depends on how the relaxation time changes with energy, and not on its length. The second set of values has scattering in proportion to the density of states, which in doped crystals missed measurements by more, nearly always falling short, and sometimes had the wrong sign. Among undoped semimetals it had the measured sign in CoSi, NbP, NbAs, TaAs and ScAs, but on r²SCAN's bands not in Fe₂VAl.", "Doping only moves the Fermi level in the static crystal's bands, which is crude at 10²¹ per cm³. Phonon drag and polarons are left out, and whether the crystal can be so doped or so heated isn't calculated."], "caution": "Some of these results are doubtful; see the notes after them.", "structure": {"cell": {"a": 2.899, "c": 10.239}, "sites": [["Au", "4e", 0, 0, 0.3582], ["Be", "2a", 0, 0, 0]], "relaxed_in": "r²SCAN", "starting_structure": "a calculated one from the Materials Project"}, "values": {"seebeck_coefficient_microvolt_per_K": null}, "ground_state": {"method": "r²SCAN", "program": "dft", "energy_above_hull_meV_per_atom": 0, "magnetic_order": "none"}, "notes_on_the_results": {"notes": ["The fit to HSE06's levels misses by more than our check allows. The interpolation puts a band edge 44 meV beyond every calculated level, which is more than our check allows. So the figures are only a guide, and aren't counted as this crystal's values.", "The bands are r²SCAN's, corrected by a fit to HSE06's own levels at 108 k-points. Near the edges the fit misses a point that is left out of it by about 64 meV, on average.", "The bands have an overlap of 4.53 eV, against an overlap of 3.95 eV in r²SCAN with spin–orbit coupling. A narrow gap or an overlap can change much with the method, and these results with it.", "Within 0.3 eV of their top, the valence bands have maxima at a point near k = (0.39, 0.39, 0) (4 valleys). Here k is in the reciprocal axes of the conventional cell. Valleys with a barrier of under 15 meV between them count as one.", "BoltzTraP2 interpolated the bands from 628 k-points that symmetry leaves distinct, and misses further points in and around the overlap by about 9 meV.", "If the real crystal has a gap, even HSE06 may leave it too narrow or closed, since the structure was relaxed without one, which can move the bonds that set it.", "The undoped crystal's own electrons and holes change the coefficient by 10 μV/K or more up to 10²¹ per cm³ at 300 K, up to 10²¹ at 600 K and up to 10²¹ at 900 K, and the second set's often at heavier doping and lower temperature too. Those values, of which some even have their sign reversed, hang on the overlap, and on giving electrons and holes the same relaxation time.", "The undoped values hang on the overlap, and the coefficient above all on the assumption that electrons and holes have the same relaxation time.", "No doping that was calculated gives the coefficient the carriers' own sign, so they have no power factor.", "The remaining notes are on the crystal's structure and ground state.", "Learned potentials relaxed some other structures of this formula and put them higher, and DFT didn't calculate them, so one may still be lower."]}, "run_times": {"this_property": ["r²SCAN+SOC single point with band energies, 7 runs (3 atoms, 1,125 k-points): from 16 s (bands at 15 k-points) to 28 s (bands at 149 k-points) on 4 vCPUs (Intel Xeon), summing to 2.4 min.", "r²SCAN+SOC single point with band energies (3 atoms, 1,125 k-points, bands at 259 k-points): 16 s on 16 vCPUs (Intel Xeon).", "Gaussian-process model of a hybrid's correction to the bands, 5 runs: 1 to 2 s each on 4 vCPUs (AMD EPYC), summing to 9 s.", "HSE06+SOC single point with band energies, 4 runs (3 atoms, 147 k-points, light settings): from 26 s to 41 s (both of those: bands at 20 k-points) on 16 vCPUs (Intel Xeon), summing to 2.0 min.", "BoltzTraP2, band interpolation and Boltzmann transport (3 atoms, 7 bands, 628 irreducible k-points): 64 s on 4 vCPUs (AMD EPYC).", "BoltzTraP2, band interpolation and search for valleys (3 atoms, 7 bands, 628 irreducible k-points): 62 s on 4 vCPUs (AMD EPYC).", "Together these used 56 vCPU-minutes."]}}